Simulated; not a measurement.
{"formula": "Ce2Ru2Al", "space_group": "Cmce", "property": "Mössbauer parameters", "of": {"nucleus": "99Ru"}, "method": {"name": "r²SCAN", "program": "dft", "known_error": "In our tests its isomer shifts missed 11 measured ones by 0.06 mm/s on average, of a range of 1.9."}, "notes": ["The parameters are for atoms at rest. Velocities are for the γ ray of 89.4 keV. The coupling is eQVzz, for the excited level's tabulated quadrupole moment Q of +231 mb (Stone, IAEA, INDC(NDS)-0833, 2021).", "The hyperfine field rests on the calculated magnetic order, leaves out its orbital and dipolar parts, which can be as large, and isn't given as a value. In our tests on two oxides, with parallel spins, it was 0.9 and 2.9 times the measured one.", "The isomer shift is against Ru metal, from the density at the nucleus by a straight line that is fitted to the measured shifts of 11 sites. Four of those are complex ions, which we calculated in salts of our own choice. We haven't compared this nucleus's calculated couplings with measured ones.", "Spin–orbit coupling is left out, which can move the gradients at and beside Ce. In our tests it moved some heavy elements' by next to nothing, and Bi's in Bi₂Se₃ by over half.", "The gradients are those of the magnetic state, whose order, uneven filling of the orbitals or slight distortion can give a site a gradient or an asymmetry that the structure's symmetry forbids.", "The remaining notes are on the crystal's structure and ground state.", "r²SCAN leaves the 4f electron of trivalent Ce at the Fermi level, which can make an insulator a metal. A partly filled 4f shell has several states in r²SCAN, and a calculation can end in one that is up to 0.1 eV per atom above the lowest."], "caution": "The crystal's structure or ground state is in some doubt; see the notes after the results.", "structure": {"cell": {"a": 5.882, "b": 10.481, "c": 6.644}, "sites": [["Ce", "8f", 0, 0.1583, 0.4292], ["Ru", "8e", 0.25, 0.378, 0.25], ["Al", "4a", 0, 0, 0]], "relaxed_in": "r²SCAN", "starting_structure": "a calculated one from the Materials Project"}, "values": {"sites": {"Ru": {"isomer_shift_mm_per_s": -0.04, "quadrupole_coupling_mm_per_s": 1.49, "Vzz_1e21_V_per_m2": 19.2, "asymmetry": 0.53, "Vzz_axis": "towards a neighbouring Ce", "contact_hyperfine_field_T": null}}}, "ground_state": {"method": "r²SCAN", "program": "dft", "energy_above_hull_meV_per_atom": 67, "magnetic_order": "ferromagnetic", "kind_of_order_is_decided_in_this_method": false}, "notes_on_the_results": {"notes": ["At Ru the calculation gives a contact hyperfine field of +3.2 T, counted as positive along the crystal's net spin moment.", "By Löwdin's projections, Ru's d orbitals hold 7.45 electrons, and dxy + dx²−y² − (dxz + dyz)/2 − dz² is +0.06, with z along the axis of Vzz. These counts move charge from anions to cations, so they compare only between sites with like neighbours, and to about 0.03 electron. A positive imbalance makes Vzz more positive, but uneven p orbitals, which aren't counted, often outweigh it.", "The remaining notes are on the crystal's structure and ground state.", "The magnetic order is undecided, since the lowest states are too close to rank with confidence. DFT often gives a metal weak moments that the real one lacks, so this one's may not be real."]}, "run_times": {"this_property": ["r²SCAN single point with electric field gradients, 2 runs (10 atoms, spin-polarised): 4.3 min (960 k-points) and 6.6 min (2,156 k-points) on 16 vCPUs (AMD EPYC).", "r²SCAN single point (10 atoms, 480 k-points, spin-polarised): 2.2 min on 16 vCPUs (AMD EPYC).", "Together these used 3.5 vCPU-hours."]}}